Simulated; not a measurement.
{"formula": "KMnPO4·H2O", "space_group": "Pmn2_1", "property": "band gap and magnetic moments under pressure", "method": {"name": "r²SCAN+U (U = 1.7 eV on Mn), from cells of slightly less and more volume with the shape and atoms relaxed, at 0 K", "program": "dft", "known_error": "In our tests of r²SCAN on nine mostly stiff crystals without moments, the gap's dE/d ln V was on average 1.0 eV from the measured one and its dE/dP 7 meV per GPa, though a soft crystal's error per GPa can be many times that, and those tests say nothing of a magnet's slopes."}, "notes": ["The remaining notes are on the crystal's structure and ground state.", "In our tests on oxides of divalent Mn or Ni, the gap in r²SCAN with a U was mostly too narrow, by up to 1.8 eV.", "r²SCAN+U can choose the wrong magnetic order, or give one to a crystal that really has none."], "caution": "Some of these results are doubtful; see the notes after them.", "values": {"gap_slope_with_pressure_meV_per_GPa": 54.3, "gap_slope_with_log_volume_eV": -2.71, "least_direct_gap_slope_with_log_volume_eV": -2.76, "log_moment_slope_with_log_volume": 0.03, "hydrostatic_bulk_modulus_GPa": 50.0}, "structure": {"cell": {"a": 5.687, "b": 8.326, "c": 4.864}, "sites": [["K", "2a", 0, 0.0398, 0], ["Mn", "2a", 0, 0.481, 0.111], ["H", "4b", 0.1363, 0.2977, 0.5564], ["P", "2a", 0, 0.7202, 0.546], ["O", "2a", 0, 0.2853, 0.4362], ["O", "2a", 0, 0.6845, 0.8547], ["O", "2a", 0, 0.8998, 0.4934], ["O", "4b", 0.2175, 0.6378, 0.4055]], "relaxed_in": "r²SCAN+U (U = 1.7 eV on Mn)", "starting_structure": "a calculated one from the Materials Project"}, "ground_state": {"method": "r²SCAN+U", "program": "dft", "energy_above_hull_meV_per_atom": 0, "band_gap_eV": 4.09, "magnetic_order": "antiferromagnetic"}, "notes_on_the_results": {"notes": ["With 2% less and more volume (steps of 0.02 in ln V), and the shape and atoms relaxed, in the same magnetic order, the pressure changes by +1.05 and −0.95 GPa, which is a bulk modulus of 50.0 GPa. Each 1% of volume changes a by 0.27%, b by 0.48% and c by 0.26%.", "The r²SCAN+U gap changes by +54 meV when squeezed and by −54 meV when stretched, so dE/d ln V is −2.71 eV and dE/dP is 54.3 meV per GPa.", "The least direct gap changes by +55 meV when squeezed and by −55 meV when stretched, so its dE/d ln V is −2.76 eV and its dE/dP is 55.2 meV per GPa.", "The integral of the spin density's size, which is 0.49 μB per atom, changes by −0.06% when squeezed and by +0.05% when stretched, so d ln m/d ln V is 0.03.", "In this method a strain lowers the structure's energy, so it is mechanically unstable, and these results are for it with its symmetry kept."]}, "run_times": {"this_property": ["r²SCAN+U relaxation in a fixed cell, 6 runs (20 atoms, 180 k-points, spin-polarised): from 37 s (2 steps) to 89 s (6 steps) on 16 vCPUs (AMD EPYC), summing to 6.7 min.", "r²SCAN+U single point with band energies, 3 runs (20 atoms, 180 k-points, bands at 78 k-points, spin-polarised): 37 to 39 s each on 16 vCPUs (AMD EPYC), summing to 1.9 min.", "Together these used 2.3 vCPU-hours."]}}